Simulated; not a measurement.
{"formula": "InSI", "space_group": "Pmmn", "property": "relaxed structure and formation energy", "method": {"name": "r²SCAN+rVV10", "program": "dft", "known_error": "On layered crystals in our tests, it missed measured formation enthalpies by 0.08 eV per atom and volumes by 1.9% on average. Its competing phases and elements may have used any of our builds. Put on one zero, their energies agreed within 0.13 meV per atom in nine of ten, but about one magnetic run in fifty ended in another state."}, "notes": ["A learned potential took the relaxation's first steps, and DFT finished it. No distortion of lower symmetry was looked for, except any that an order of spins or orbitals brings, so the crystal may be unstable against one.", "The values with spin–orbit coupling rest on a further run, with no atom moved. All the others leave it out.", "The hull is built from a list of measured and predicted phases of these elements, in the same method. Most of those were relaxed by a learned potential and then loosely by DFT, which in a few left the potential's cell as it was.", "The formation energy is relative to fcc In, orthorhombic S₈ and solid I₂.", "The gap in r²SCAN+rVV10 is typically 20 to 30% too narrow, by our tests.", "With spin–orbit coupling a gap in r²SCAN+rVV10 is usually too narrow, so it needn't be nearer the real one than the gap without."], "values": {"formation_energy_eV_per_atom": -0.691, "energy_above_hull_meV_per_atom": 11, "cohesive_energy_eV_per_atom": 3.08, "band_gap_eV": 1.73, "gap_is_direct": false, "least_direct_gap_eV": 1.82, "density_g_per_cm3": 4.92, "volume_Å3_per_atom": 30.77, "magnetic_order": "none", "formation_energy_with_spin_orbit_eV_per_atom": -0.684, "band_gap_with_spin_orbit_eV": 1.59, "least_direct_gap_with_spin_orbit_eV": 1.68, "dimensions_of_bonding": 2, "is_polar": false, "nearest_neighbours_Å": {"In–S": 2.62, "In–I": 2.9}, "neighbours": {"In": "4 S (2 at 2.62 and 2 at 2.66 Å) and 2 I at 2.90 Å [InS₄I₂ octahedron, angles 85 to 98°]", "S": "4 In (2 at 2.62 and 2 at 2.66 Å)", "I": "2 In at 2.90 Å (86° apart)"}, "shortest_distances_of_other_pairs_Å": {"In–In": 3.9}, "lowest_mixture_of_other_formulas": [{"formula": "In2S3", "space_group": "I4_1/amd", "share_of_atoms": 0.556, "formation_energy_eV_per_atom": -0.772, "structure_is_from": "the Materials Project"}, {"formula": "InI3", "space_group": "C2/m", "share_of_atoms": 0.444, "formation_energy_eV_per_atom": -0.614, "structure_is_by_analogy": true}], "energy_above_that_mixture_meV_per_atom": 11}, "measured": ["Measured on InSI (tetragonal): density 4.11 g/cm³ (experimental density, not X-ray)."], "structure": {"origin_choice": 2, "cell": {"a": 3.945, "b": 5.268, "c": 8.884}, "sites": [["In", "2a", 0.25, 0.25, 0.1178], ["S", "2b", 0.25, 0.75, 0.0761], ["I", "2b", 0.25, 0.75, 0.6428]], "relaxed_in": "r²SCAN+rVV10", "before_relaxation": {"source": "a calculated one from the Alexandria database", "space_group": "Pmmn", "origin_choice": 2, "cell": {"a": 3.976, "b": 5.346, "c": 9.63}, "sites": [["In", "2a", 0.25, 0.25, 0.1109], ["S", "2b", 0.25, 0.75, 0.0683], ["I", "2b", 0.25, 0.75, 0.6638]]}}, "notes_on_the_results": {"notes": ["Through its 4 S and 2 I, In shares edges with 6 In, and corners with 2 In (In–S–In 164°).", "The strongest bonds, judged by their lengths, form layers, and the shortest contact between those is I–I at 4.16 Å.", "Another structure of this formula, one built by analogy with a form of InTeI, in space group P2_1/c, lies 13 meV per atom above the crystal.", "No moments survive from a start with parallel spins.", "The band gap is indirect, from the zone-boundary point k = (0, 0, 0.5) to Γ. The least direct gap lies at the zone-boundary point k = (0, 0, 0.5). Here k is in the reciprocal axes of the conventional cell."]}, "run_times": {"relaxation_and_ground_state": ["The learned potential PET-MAD, first guess at the structure, which DFT may not use (6 atoms): 14 s on 4 vCPUs (AMD EPYC).", "r²SCAN+rVV10 single point, 2 runs (6 atoms): 6 s (36 k-points) and 13 s (48 k-points, spin-polarised) on 4 vCPUs (Intel Xeon).", "r²SCAN+rVV10 relaxation (6 atoms, 48 k-points, 8 steps): 28 s on 4 vCPUs (Intel Xeon).", "r²SCAN+rVV10 relaxation (6 atoms, 210 k-points, 2 steps): 5 s on 16 vCPUs (Intel Xeon).", "r²SCAN+rVV10 single point with band energies, 2 runs (6 atoms, 48 k-points): 10 s (bands at 26 k-points) and 16 s (bands at 85 k-points) on 4 vCPUs (Intel Xeon).", "r²SCAN+rVV10+SOC single point with band energies (6 atoms, 36 k-points, bands at 13 k-points): 14 s on 4 vCPUs (Intel Xeon).", "r²SCAN+rVV10+SOC single point with band energies (6 atoms, 36 k-points, with a search for the band edges over many further k-points): 4 s on 16 vCPUs (Intel Xeon).", "Together these used 9.1 vCPU-minutes."]}}